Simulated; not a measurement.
{"formula": "BaSrGaGeN", "space_group": "P2_1/m", "property": "refractive index and optical absorption", "method": {"name": "r²SCAN+rVV10 by independent particles, moved to HSE06's gap, without excitons, local fields, phonons or spin–orbit coupling", "program": "dft", "known_error": "In our tests on 54 crystals with direct gaps over 1.2 eV, it missed the refractive index measured below the gap by 3% on average, while Abbe numbers were about a quarter too high, and absorption near the edge was often only half the measured."}, "notes": ["Coordinates of k are in the reciprocal axes of the conventional cell."], "caution": "Some of these results are doubtful; see the notes after them.", "structure": {"cell": {"a": 7.057, "b": 4.111, "c": 9.007, "beta": 108.74}, "sites": [["Ba", "2e", 0.2078, 0.25, 0.4621], ["Sr", "2e", 0.1854, 0.25, 0.881], ["Ga", "2e", 0.5362, 0.25, 0.236], ["Ge", "2e", 0.6692, 0.25, 0.8103], ["N", "2e", 0.8179, 0.25, 0.3172]], "relaxed_in": "r²SCAN+rVV10", "starting_structure": "a calculated one from the Open Quantum Materials Database"}, "values": {"refractive_index_at_long_wavelengths": 3.45, "electronic_permittivity": 11.9, "refractive_index_at_589_nm": 3.32, "refractive_index_at_589_nm_by_polarisation": {"at 7° from c": 3.08, "along b": 3.51, "nearly perpendicular to the bc plane": 3.44}, "birefringence_at_long_wavelengths": 0.914, "birefringence_at_589_nm": 0.427, "abbe_number": null, "onset_of_direct_absorption_at_1_per_μm_eV": 1.01, "onset_above_band_gap_eV": 0.64, "onset_of_direct_absorption_at_10_per_μm_eV": 1.27, "direct_absorption_at_589_nm_per_μm": 23, "efficiency_of_an_ideal_solar_cell_0.5_μm_thick_by_direct_absorption_percent": 5.4}, "ground_state": {"method": "r²SCAN+rVV10", "program": "dft", "energy_above_hull_meV_per_atom": 19, "magnetic_order": "none"}, "notes_on_the_results": {"notes": ["Every transition is moved up by 0.32 eV, which makes the least direct gap 0.92 eV, as in HSE06. The band gap in HSE06 is 0.36 eV, and without phonons nothing is absorbed between the two.", "The transition across r²SCAN+rVV10's least direct gap, at a point near k = (0.06, 0, 0), is forbidden or nearly so: its Kane energy 2|p|²/m is under 0.01 eV. The first transition at that point whose mean Kane energy is 1 eV or more lies 0.64 eV higher.", "Some polarisation reaches 1 per μm at 0.99 eV, and at 1.22 eV all of them do, a spread of 0.22 eV. The first polarisation lies along b and the last nearly perpendicular to the bc plane, 90° apart.", "Up to 8 eV, the mean ε₂, smoothed, has peaks of 12 at 1.7 eV and 11 at 2.9 eV.", "Light of 589 nm lies above the direct gap, so the index there is the real part of a complex one, which we haven't tested and which can change fast with the wavelength. The mean index rises by 0.1062 from 656 to 486 nm, for an Abbe number of 22.0, which doesn't count, since the crystal absorbs at or near those wavelengths.", "Sunlight (AM1.5G) offers 67.4 mA/cm² above the band gap of 0.36 eV, of which a film 500 nm thick on a mirror, with no reflection at its front, absorbs 48.2 by direct transitions. With only the radiative loss of a perfect absorber with that gap, a film's efficiency would be 5.4%. With so indirect a gap a real film also absorbs with a phonon's help, as silicon does, and could be far more efficient.", "The onsets share the error of HSE06's gap. In our tests on 27 semiconductors to which it gave under 1 eV, HSE06 missed the measured gap by 0.2 eV on average.", "The remaining notes are on the crystal's structure and ground state.", "In r²SCAN+rVV10, a gap as narrow as this crystal's is often half the real one, or less."]}, "run_times": {"this_property": ["HSE06 single point with band energies, 2 runs (10 atoms, 70 k-points): 31 s (bands at 6 k-points) and 32 s (bands at 13 k-points) on 16 vCPUs (AMD EPYC).", "r²SCAN+rVV10 single point with independent-particle optics, 2 runs (10 atoms, 140 k-points): 45 s (1 k-point for the optics, 36 empty bands) and 17 min (66 empty bands) on 4 vCPUs (AMD EPYC).", "Together these used 86 vCPU-minutes."]}}